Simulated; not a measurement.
{"formula": "HfCo2", "space_group": "Fd-3m", "property": "magnetic ground state among collinear orders", "method": {"name": "r²SCAN", "program": "dft", "known_error": "On metals of V to Ni other than oxides and halides in our tests, it told rightly whether a magnet has a net moment or is an antiferromagnet in 82 of 96, made strong magnets' net moments 14% too large on average, and gave moments to 13 of 22 that have no magnetic order."}, "notes": ["The moments are spins alone, and a site's is that within a sphere whose radius is about 0.4 of its atom's shortest bond.", "The values with spin–orbit coupling rest on a further run, with no atom moved and the spins started along c. All the others leave it out.", "The polarisation is averaged over about 0.1 eV.", "Moments that are too large can reverse the polarisation's sign, as they do in iron.", "r²SCAN puts the magnetic metals Cr, Fe and Co too low in energy beside many of their compounds, so one that has been made can seem unstable, most of all where that element is among its competing phases.", "In our tests r²SCAN made most magnetic metals' net moments too large, a few by over half. A weak moment can be several times too large, and even a large one may not be real."], "caution": "Some of these results are doubtful; see the notes after them.", "structure": {"origin_choice": 2, "cell": {"a": 6.89}, "sites": [["Hf", "8a", 0.125, 0.125, 0.125], ["Co", "16d", 0.5, 0.5, 0.5]], "relaxed_in": "r²SCAN", "starting_structure": "a measured one from the Crystallography Open Database"}, "values": {"magnetic_order": "ferromagnetic", "kind_of_order_is_decided_in_this_method": true, "net_moment_μB_per_formula_unit": 2.04, "magnetisation_T": 0.58, "site_moments_μB": {"Hf": -0.28, "Co": 1.34}, "spin_polarisation_at_fermi_level_percent": 8, "with_spin_orbit": {"sizes_of_spin_moments_μB": {"Hf": 0.27, "Co": 1.34}, "net_spin_moment_μB_per_formula_unit": 2.03}, "without_it_on_the_same_k_points": {"sizes_of_spin_moments_μB": {"Hf": 0.28, "Co": 1.34}, "net_spin_moment_μB_per_formula_unit": 2.02}, "list_of_orders": [{"order": "parallel spins", "energy_meV_per_magnetic_atom": 0}, {"order": "spins opposed in 1/4 of the Co–Co pairs at 2.44 Å and half at 4.22 Å", "energy_meV_per_magnetic_atom": 76}, {"order": "spins opposed in 1/3 of the Co–Co pairs at 2.44 Å and 2/3 at 4.22 Å", "energy_meV_per_magnetic_atom": 110}, {"order": "spins opposed in 2/3 of the Co–Co pairs at 2.44 Å and 2/3 at 4.22 Å (1.0 μB on Co)", "energy_meV_per_magnetic_atom": 130}]}, "measured": ["Measurements find no magnetic order (quoted by Difalco et al., Journal of Alloys and Compounds, 2022)."], "ground_state": {"method": "r²SCAN", "program": "dft", "energy_above_hull_meV_per_atom": 22}, "notes_on_the_results": {"notes": ["By their coarse meshes of k-points, the list's energies can be several meV off.", "Learned potentials relaxed some other structures of this formula and put them higher, and DFT didn't calculate them, so one may still be lower.", "This is the lowest state found from six collinear starts. The list's distances and energies, per Co, are from rougher runs with fewer k-points, on the structure relaxed from parallel spins. With the two compared states relaxed and with the full k-points, the best other state lies 70 meV per Co higher. The list leaves out further states, from +132 up."]}}